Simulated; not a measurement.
{"formula": "K3Rh(C2O4)2Cl2·4H2O", "space_group": "C2/m", "property": "Bader charges", "method": {"name": "r²SCAN, with Bader's analysis of the density", "program": "our DFT code", "known_error": "In our tests on over 100 crystals, our DFT code's and VASP's mean charges of an element differed by 0.01 e in the median, and by about 0.3 e at most, in perchlorates, where our DFT code's match a calculation with all the electrons."}, "notes": ["Sites are numbered by element in the order of the structure's list, and are given only where an element's atoms differ by 0.05 e or more.", "A Bader charge is not an oxidation state: in a salt it's usually smaller, and in an alloy it also counts how the atoms share the space.", "Our own script averages the atoms' charges, and gives any maximum of the density on a bond between two like atoms of a non-metal or metalloid to those atoms.", "The remaining notes are on the crystal's structure and ground state.", "In our tests on compounds of Rh, Ir, Pd, Pt or Au with oxygen or a halogen, the gap in r²SCAN was typically 30 to 50% narrower than HSE06's, which may itself be too wide."], "values": {"mean_charges_e": {"K": 0.9, "Rh": 1.3, "H": 0.6, "C": 1.72, "O": -1.21, "Cl": -0.59}, "charges_of_unlike_sites_e": {"O1": -1.22, "O2": -1.16, "O3": -1.25}, "mean_basin_volumes_Å3": {"K": 20.0, "Rh": 12.7, "H": 2.3, "C": 5.0, "O": 16.9, "Cl": 29.0}}, "structure": {"cell": {"a": 11.627, "b": 11.736, "c": 6.251, "beta": 116.91}, "sites": [["K", "2a", 0, 0, 0], ["K", "4h", 0, 0.2673, 0.5], ["Rh", "2b", 0, 0.5, 0], ["H", "8j", 0.131, 0.2454, 0.0864], ["H", "8j", 0.2127, 0.1586, 0.0316], ["C", "8j", 0.2307, 0.434, 0.392], ["O", "8j", 0.1281, 0.1934, 0.9629], ["O", "8j", 0.1234, 0.387, 0.2414], ["O", "8j", 0.1735, 0.1182, 0.4692], ["Cl", "4i", 0.364, 0, 0.1868]], "relaxed_in": "r²SCAN", "starting_structure": "a calculated one from the Materials Project"}, "ground_state": {"method": "r²SCAN", "program": "our DFT code", "energy_above_hull_meV_per_atom": 53, "magnetic_order": "none"}, "notes_on_the_results": {"notes": ["The basins leave out 2% of the cell, where the density is under 0.001 electrons per bohr³."]}, "run_times": {"this_property": ["Our DFT code, r²SCAN single point with Bader charges (30 atoms, 120 k-points): 17 s on 16 vCPUs (AMD EPYC)."]}}